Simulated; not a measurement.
{"formula": "OsP2", "space_group": "Pnnm", "property": "an insulator's optical gap, which is its quasiparticle gap less the exciton's binding", "method": {"name": "G₀W₀ with the Wannier–Mott model, starting from the crystal as relaxed in r²SCAN", "program": "dft", "as_run": ["Optical gap by G₀W₀, with the Wannier–Mott model in place of the Bethe–Salpeter equation, in the DFT code, from r²SCAN's states on its structure from r²SCAN. Spin–orbit coupling, phonons and the ions' screening are left out."], "by_quantity": ["optical gap: G₀W₀ and the Wannier–Mott model, for the lowest exciton, which may be dark or indirect; estimated for the indirect exciton, with the direct one at 1.49 eV, and with the binding by the Wannier–Mott model"], "in_general": "The lowest singlet exciton's binding energy is taken off G₀W₀'s gap from r²SCAN, which copper can make 1 eV too low. Spin–orbit coupling, phonons and the ions' screening are left out. The result missed 45 measured optical gaps above 3 eV by 0.4 eV on average, against HSE06's 0.8. It was 0.3 eV too high in d⁰ and f⁰ oxides under 5 eV, probably partly because our basis is incomplete, and averaged 0.3 too low above 5 eV. The DFT code calculates the quasiparticle levels and solves the equation. Our own scripts extrapolate both in k-points and basis, subtract the binding from the gap, and use the Wannier–Mott formula for an exciton that is too wide.", "caveats": ["No parameter was fitted to measurement, but r²SCAN is G₀W₀'s usual start here because it came nearest to measured gaps in tests, which may have included this crystal."]}, "notes": ["Optical gap by G₀W₀, with the Wannier–Mott model in place of the Bethe–Salpeter equation, in the DFT code, from r²SCAN's states on its structure from r²SCAN. Spin–orbit coupling, phonons and the ions' screening are left out."], "values": {"optical_gap_by_G₀W₀_and_the_Wannier–Mott_model_in_eV": "1.16 (estimated for the indirect exciton, with the direct one at 1.49 eV, and with the binding by the Wannier–Mott model)", "energy_of_the_lowest_direct_exciton_by_G₀W₀_and_the_Wannier–Mott_model_in_eV": 1.49, "excess_of_the_least_direct_gap_over_the_band_gap_by_G₀W₀_before_the_exciton_in_eV": 0.33, "binding_energy_of_the_exciton_that_the_optical_gap_counts_in_eV": "0.02 (by the Wannier–Mott model)", "band_gap_by_G₀W₀_before_the_exciton_in_eV": 1.18, "is_found_to_have_a_dark_or_weak_lowest_exciton_with_no_bright_line_within_0.4_eV_(counted_as_no_if_its_brightness_isn't_calculated)": false}, "structure": {"cell": {"a": 5.101, "b": 5.909, "c": 2.943}, "sites": [["Os", "2a", 0, 0, 0], ["P", "4g", 0.1633, 0.3729, 0]], "relaxed_in": "r²SCAN", "starting_structure": "a measured one from the Crystallography Open Database"}, "notes_on_the_results": {"notes": ["Band gap by G₀W₀: 1.18 eV, indirect, from a point near k = (0, 0.37, 0.19) to a point near k = (0, 0, 0.15). The least direct gap is 1.51 eV, at a point near k = (0, 0.23, 0.19). Here k is in the reciprocal axes of the conventional cell.", "The bands' curvature at r²SCAN's least direct gap suggests an exciton with a radius of 20 Å, too wide for the equation's k-meshes, so the equation wasn't tried. The Wannier–Mott model stands in, with r²SCAN's masses and an electronic permittivity of 16.17 by perturbation theory. It gives a binding energy of 0.02 eV. The exciton's brightness isn't calculated.", "Optical gap: 1.16 eV, with a numerical error of about 0.08 eV. That is an estimate of the indirect exciton's energy. Only the direct exciton is calculated, which lies at 1.49 eV, and the indirect one is taken to be bound as strongly. Light makes an indirect exciton only with a phonon, so absorption begins weakly.", "Spin–orbit coupling narrows r²SCAN's gap by 0.03 eV, which isn't included."], "on_the_method": {"caveats": ["The bands' curvature at r²SCAN's least direct gap suggests an exciton with a radius of 20 Å, too wide for the equation's k-meshes, so the equation wasn't tried. The Wannier–Mott model stands in, with r²SCAN's masses and an electronic permittivity of 16.17 by perturbation theory. It gives a binding energy of 0.02 eV.", "Optical gap: 1.16 eV, with a numerical error of about 0.08 eV. That is an estimate of the indirect exciton's energy."], "uncertainty_of_the_calculation": {"optical gap": "0.08 eV"}}}, "run_times": {"this_calculation": ["G₀W₀@r²SCAN quasiparticle energies with their ground state, 6 runs (6 atoms): from 7 s (6 k-points, 227 bands, 100 eV screening cutoff) to 58 s (6 k-points, 1,637 bands, 400 eV screening cutoff) on 4 vCPUs (Intel Xeon), summing to 2.5 min.", "r²SCAN single point with band energies, 4 runs (6 atoms): from 7 s (270 k-points, bands at 4 k-points) to 10 s (420 k-points, bands at 53 k-points) on 4 vCPUs (Intel Xeon), summing to 33 s.", "r²SCAN DFPT permittivity and Born charges with their ground state (6 atoms, 500 k-points, 720-point k-mesh for the field's response in a reduced basis, 2,240-point k-mesh for the sum of the electric susceptibility): 64 s on 16 vCPUs (AMD EPYC).", "r²SCAN+SOC single point with band energies (6 atoms, 168 k-points, with a search for the band edges over many further k-points): 6 s on 16 vCPUs (AMD EPYC).", "Together these used 31 vCPU-minutes."]}}